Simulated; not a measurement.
{"subject": "A step of wet etching: the Ge–Si bond of GeH₃–SiH₃, attacked in water by water, with 3 further water molecules", "context": "The cluster is a free molecule that stands for one site of SiGe, with no lattice to hold it. The etchant is met in rinses and every aqueous bath. Clusters and etchants are crossed systematically, so this needn't be a workable etch, and one step's rate isn't a film's etch rate.", "cluster_smiles": "[GeH3:1][SiH3:2]", "etchant_smiles": "[OH2:3]", "numbered_atoms": "1 is the centre, 2 leaves it, and 3 or an atom like it attacks. Protons on N, O, S and halogens are free to move, so the names are of the starting forms.", "total_charge": 0, "method": {"search": "A learned potential (OrbMol-v2), with a correction for the solvent that we fitted to DFT, searched at random for the complexes, intermediates and saddles, with protons passing directly or by way of the other molecules. It kept only paths on which the named etchant breaks the named bond, though a water may bind the centre too, and which leave the cluster's other bonds whole. So an attack by another of the molecules, on another bond or on a capping group may be faster. Most of that search ran on a quicker network that we taught to copy the potential, which then refined the lowest. All structures are closed shells, so no path by way of radicals, or of the solid's own electrons and holes, was searched.", "structures_and_vibrations": "B3LYP-D4 in PySCF, in a C-PCM continuum of water with SMD's radii (but at least 2 Å for metals), then converged the lowest candidates, followed each saddle downhill to both its ends by relaxations in short steps, and gave the vibrations, by differences of its forces. Its basis is def2-SVP on H to F, and def2-TZVP on heavier atoms without the main groups' f functions, with diffuse functions on N, chalcogens and halogens. Every structure, vibration and energy here is from DFT or beyond. ", "energies": "Final energies are single points by PySCF, in the def2-TZVPD basis with density fitting, in SMD's continuum of water at 25 °C, with SMD18's radii for Br and I and at least 2 Å for each metal. Elements past Kr have def2's scalar-relativistic core potentials, and there is no other relativity, no spin–orbit coupling and no counterpoise correction. The second continuum is C-PCM, with 1.2 times the van der Waals radii (1.32 Å for H, and at least 2.4 Å for metals) and no surface tensions. The values in a vacuum are on the same structures. There most ions with two or more negative charges don't bind their last electrons, which only the basis holds in. CCSD(T) is a composite estimate of its basis limit in a vacuum, with ωB97M-V's solvation energy added: Hartree–Fock in quadruple zeta, MP2's correlation extrapolated from triple and quadruple zeta (both by PySCF), and Psi4's DLPNO-CCSD(T) less its local MP2 in triple zeta, with its normal cut-offs, but for a tight one on pairs and looser ones on triples. The bases are jun-cc-pV(n+d)Z for H, B to F and Al to Cl, cc-pwCVnZ for the d block, and aug-cc-pwCVnZ less its highest diffuse shell for the heavier p block, with core potentials from Cu on. The d block's outer cores and the heavier p block's d shells are correlated, and other cores are frozen. On 14 small reactions of ours, the local approximation was 0.014 eV (0.6% of their mean size) from canonical CCSD(T) on average, and at most 0.04 eV (3%), and bound every complex a little too weakly.", "charges_and_bond_orders": "Charges, Wiberg's bond orders (both in intrinsic atomic orbitals) and frontier levels are ωB97M-V's in SMD. Atoms are numbered by their lines in that point's own structure, and angles are in degrees.", "free_energies": "A free energy adds to each method's energy the zero-point and thermal terms of a rigid rotor and harmonic oscillator, with Grimme's free-rotor entropy for soft modes, at 1 mol/L. Each state is the lowest arrangement that was found for it, with no symmetry number or entropy of conformers, so values are for one bond. Changes of conformer and of hydrogen bonds, the moves of protons away from an intermediate's centre or within the reactants' and products' complexes, and a metal's uptake of water are all taken to be fast.", "barriers_and_rates": "The barrier is the largest rise in free energy along the path, from the separate reactants, their complex, or any intermediate that is reached before that rise's top. B3LYP-D4, with estimated thermal terms, judges which minima off the path are so reached. But where such a minimum seemed deep enough to raise the barrier, and its way in lay within about 30 kJ/mol of that top, ωB97M-V at 25 °C settles it for all methods. Every method's barrier is along the path that is lowest by ωB97M-V, which needn't be its own lowest. Rates are Eyring's, with no tunnelling or recrossing. The continuum is that of pure water at 25 °C at every temperature, which is a rough stand-in for a hot or concentrated bath, and its own entropy is counted in the energy. Bringing molecules together costs a gas's entropy here, so a barrier from the separate reactants probably grows too fast with temperature, by roughly 15 kJ/mol in 100 K, and these rates give no reliable activation energy."}, "known_errors": "These calculations missed their check against measurements, in every method. On 31 measured rates of molecules in water, ωB97M-V's barriers are 13 kJ/mol (17%) off on average, which is over a hundredfold in rate. It orders 49 of 53 clearly different pairs of molecules' rates rightly, but its differences are about as far off as the measured ones are large. Against 19 etch rates of Si, Ge and their compounds, each taken as one site's barrier, it's 27 kJ/mol (30%) off, and orders only 16 of 21 clear pairs rightly, so it doesn't predict selectivities. Its 22 activation energies are 30 kJ/mol (51%) too low on average. No molecule tested an oxidation, fluoride's attack on Si, or any bond of Si or Ge but Si–O, and nothing tested HfO₂, ZrO₂, a low-k film or any III–V compound but AlN. For bonds of Ge, ωB97M-V rightly makes SiGe slower than Si in TMAH, but with a barrier 40 kJ/mol (46%) too high. That of Ge in H₂O₂ is 57 (83%) too high, which wrongly makes it slower than Si there, though it really etches far faster. In our own tests, three new searches in place of the one, with an earlier and less thorough way of following them up, moved 102 barriers by 4 kJ/mol (6%) on average, 13 of them by over 10, and by at most 26. Converging and vibrating the structures again in a triple-zeta basis on every atom moved 21 smaller cases' barriers by 1.2 kJ/mol (1.4%) on average, and by at most 4. The forces leave out the grid's response. Adding it, on a finer grid, moved 34 structures' free energies by 0.3 kJ/mol on average (0.4% of a typical barrier), and by at most 3.", "separate_reactants": {"about": "The zero of every level is the cluster alone at 1 mol/L, and the etchant together with its waters at 13.8 mol/L, which is pure water's 55.3 shared among such clusters, each in the continuum.", "cluster": {"centre": "Ge2", "centre's_charge": 0.23, "centre's_neighbours": [{"atoms": "Ge2–Si1", "group": "SiH₃, which leaves", "length_ang": 2.39, "bond_order": 1.01, "charge": 0.43}, {"atoms": "Ge2–H6", "group": "H", "length_ang": 1.542, "bond_order": 0.97, "charge": -0.09, "angle_from_the_leaving_atom": 111}, {"atoms": "Ge2–H7", "group": "H", "length_ang": 1.542, "bond_order": 0.97, "charge": -0.09, "angle_from_the_leaving_atom": 111}, {"atoms": "Ge2–H8", "group": "H", "length_ang": 1.542, "bond_order": 0.97, "charge": -0.09, "angle_from_the_leaving_atom": 111}], "highest_filled_eV": -10.049, "lowest_empty_eV": 1.314}, "etchant_with_its_waters": {"molecules": "4 H₂O", "highest_filled_eV": -11.552}}, "mechanism": "direct: no adduct of the new group was found to lie on the path", "lowest_path_found": [{"point": "the reactants' complex", "molecules": "GeSiH₆ + 4 H₂O", "free_energy_at_25_C_kJ_per_mol": {"ωB97M-V": 21.9, "PBE0-D3(BJ)": 20.5, "r²SCAN-D4": 21.5, "LC-ωPBE-D3(BJ)": 21.0, "CCSD(T)": 23.8, "ωB97M-V in C-PCM": 31.7}, "energy_without_thermal_terms_by_ωB97M-V_kJ_per_mol": -17.0, "centre": "Ge1", "centre's_charge": 0.22, "centre's_neighbours": [{"atoms": "Ge1–Si2", "group": "SiH₃, which leaves", "length_ang": 2.391, "bond_order": 1.01, "charge": 0.43}, {"atoms": "Ge1–H7", "group": "H", "length_ang": 1.543, "bond_order": 0.97, "charge": -0.08, "angle_from_the_leaving_atom": 111}, {"atoms": "Ge1–H8", "group": "H", "length_ang": 1.542, "bond_order": 0.97, "charge": -0.09, "angle_from_the_leaving_atom": 111}, {"atoms": "Ge1–H9", "group": "H", "length_ang": 1.544, "bond_order": 0.97, "charge": -0.09, "angle_from_the_leaving_atom": 110}]}, {"point": "saddle 1", "what": "Between the two ends of its descents, Ge1–O3 forms and Ge1–Si2 breaks.", "unstable_mode_per_cm": "217i", "that_mode_mostly_changes": ["Ge1–Si2"], "free_energy_at_25_C_kJ_per_mol": {"ωB97M-V": 195.6, "PBE0-D3(BJ)": 194.1, "r²SCAN-D4": 195.5, "LC-ωPBE-D3(BJ)": 207.3, "CCSD(T)": 213.7, "ωB97M-V in C-PCM": 210.5}, "energy_without_thermal_terms_by_ωB97M-V_kJ_per_mol": 163.2, "centre": "Ge1", "centre's_charge": 0.78, "centre's_neighbours": [{"atoms": "Ge1–Si2", "group": "SiH₃, which leaves", "length_ang": 3.428, "bond_order": 0.1, "charge": -0.28}, {"atoms": "Ge1–O3", "group": "OH₂", "length_ang": 1.959, "bond_order": 0.52, "charge": -0.68, "hydrogen_bonds_accepted": 0, "angle_from_the_leaving_atom": 169}, {"atoms": "Ge1–H7", "group": "H", "length_ang": 1.523, "bond_order": 0.96, "charge": -0.06, "angle_from_the_leaving_atom": 92}, {"atoms": "Ge1–H8", "group": "H", "length_ang": 1.523, "bond_order": 0.95, "charge": -0.07, "angle_from_the_leaving_atom": 72}, {"atoms": "Ge1–H9", "group": "H", "length_ang": 1.52, "bond_order": 0.96, "charge": -0.07, "angle_from_the_leaving_atom": 78}]}, {"point": "intermediate 1", "what": "an intermediate with the bond broken and a new group on the centre", "molecules": "GeH₅O⁺ + SiH₃⁻ + 3 H₂O", "free_energy_at_25_C_kJ_per_mol": {"ωB97M-V": 179.3, "PBE0-D3(BJ)": 173.2, "r²SCAN-D4": 172.5, "LC-ωPBE-D3(BJ)": 188.3, "CCSD(T)": 195.3, "ωB97M-V in C-PCM": 195.1}, "energy_without_thermal_terms_by_ωB97M-V_kJ_per_mol": 147.9, "centre": "Ge1", "centre's_charge": 0.83, "centre's_neighbours": [{"atoms": "Ge1–Si2", "group": "SiH₃, which leaves", "length_ang": 4.292, "bond_order": 0, "charge": -0.28}, {"atoms": "Ge1–O3", "group": "OH₂", "length_ang": 1.895, "bond_order": 0.6, "charge": -0.7, "hydrogen_bonds_accepted": 0, "angle_from_the_leaving_atom": 80}, {"atoms": "Ge1–H7", "group": "H", "length_ang": 1.527, "bond_order": 0.96, "charge": -0.07, "angle_from_the_leaving_atom": 163}, {"atoms": "Ge1–H8", "group": "H", "length_ang": 1.526, "bond_order": 0.96, "charge": -0.07, "angle_from_the_leaving_atom": 81}, {"atoms": "Ge1–H9", "group": "H", "length_ang": 1.529, "bond_order": 0.95, "charge": -0.09, "angle_from_the_leaving_atom": 49}]}, {"point": "saddle 2", "what": "Between the two ends of its descents, H13 moves from O3 to Si2 and H18 moves from O5 to O3.", "unstable_mode_per_cm": "973i", "that_mode_mostly_changes": ["Si2–H13", "O3–H13", "O3–H18", "O5–H18"], "free_energy_at_25_C_kJ_per_mol": {"ωB97M-V": 177.9, "PBE0-D3(BJ)": 169.1, "r²SCAN-D4": 163.2, "LC-ωPBE-D3(BJ)": 184.0, "CCSD(T)": 193.9, "ωB97M-V in C-PCM": 188.5}, "energy_without_thermal_terms_by_ωB97M-V_kJ_per_mol": 160.1, "note": "By ωB97M-V, with the thermal terms, it lies under a neighbouring minimum, and so is no barrier from that side.", "centre": "Ge1", "centre's_charge": 0.82, "centre's_neighbours": [{"atoms": "Ge1–Si2", "group": "SiH₃, which leaves", "length_ang": 4.205, "bond_order": 0, "charge": -0.12}, {"atoms": "Ge1–O5", "group": "OH₂", "length_ang": 1.875, "bond_order": 0.63, "charge": -0.73, "hydrogen_bonds_accepted": 0, "angle_from_the_leaving_atom": 83}, {"atoms": "Ge1–H7", "group": "H", "length_ang": 1.531, "bond_order": 0.94, "charge": -0.09, "angle_from_the_leaving_atom": 56}, {"atoms": "Ge1–H8", "group": "H", "length_ang": 1.529, "bond_order": 0.96, "charge": -0.07, "angle_from_the_leaving_atom": 170}, {"atoms": "Ge1–H9", "group": "H", "length_ang": 1.527, "bond_order": 0.96, "charge": -0.08, "angle_from_the_leaving_atom": 71}], "other_changing_bonds": [{"atoms": "Si2–H13", "length_ang": 1.956, "bond_order": 0.44}, {"atoms": "O3–H13", "length_ang": 1.146, "bond_order": 0.49}, {"atoms": "O3–H18", "length_ang": 1.301, "bond_order": 0.34}, {"atoms": "O5–H18", "length_ang": 1.134, "bond_order": 0.5}]}, {"point": "the products' complex", "molecules": "GeH₄O + SiH₄ + 3 H₂O", "free_energy_at_25_C_kJ_per_mol": {"ωB97M-V": 14.6, "PBE0-D3(BJ)": 27.6, "r²SCAN-D4": 19.3, "LC-ωPBE-D3(BJ)": 20.6, "CCSD(T)": 22.0, "ωB97M-V in C-PCM": 20.9}, "energy_without_thermal_terms_by_ωB97M-V_kJ_per_mol": -13.1, "centre": "Ge1", "centre's_charge": 0.83, "centre's_neighbours": [{"atoms": "Ge1–Si2", "group": "SiH₄, which leaves", "length_ang": 4.338, "bond_order": 0, "charge": 0.57}, {"atoms": "Ge1–O5", "group": "OH", "length_ang": 1.823, "bond_order": 0.74, "charge": -0.86, "hydrogen_bonds_accepted": 1}, {"atoms": "Ge1–H7", "group": "H", "length_ang": 1.538, "bond_order": 0.93, "charge": -0.12}, {"atoms": "Ge1–H8", "group": "H", "length_ang": 1.539, "bond_order": 0.94, "charge": -0.11}, {"atoms": "Ge1–H9", "group": "H", "length_ang": 1.534, "bond_order": 0.95, "charge": -0.1}]}], "barrier": {"at_25_C_kJ_per_mol": {"ωB97M-V": 195.6, "PBE0-D3(BJ)": 194.1, "r²SCAN-D4": 195.5, "LC-ωPBE-D3(BJ)": 207.3, "CCSD(T)": 213.7, "ωB97M-V in C-PCM": 210.5}, "range_over_the_methods_kJ_per_mol": 19.6, "that_range_as_percent_of_ωB97M-V's_barrier": 10, "by_ωB97M-V_it_runs": "from the separate reactants to saddle 1", "its_parts_by_ωB97M-V_kJ_per_mol": {"energy_in_a_vacuum": 250.7, "the_continuum": -87.5, "zero_point_energy": -3.6, "thermal_enthalpy": 1.5, "minus_T_times_entropy": 34.6}, "the_same_rise_by_the_structures'_B3LYP-D4_kJ_per_mol": 204.1}, "rates": [{"celsius": 25, "barrier_by_ωB97M-V_kJ_per_mol": 195.6, "log10_of_the_rate_per_second_in_pure_water": {"ωB97M-V": -21.5, "PBE0-D3(BJ)": -21.2, "r²SCAN-D4": -21.5, "LC-ωPBE-D3(BJ)": -23.5, "CCSD(T)": -24.6, "ωB97M-V in C-PCM": -24.1}}, {"celsius": 80, "barrier_by_ωB97M-V_kJ_per_mol": 202.9, "log10_of_the_rate_per_second_in_pure_water": {"ωB97M-V": -17.1, "PBE0-D3(BJ)": -16.9, "r²SCAN-D4": -17.1, "LC-ωPBE-D3(BJ)": -18.9, "CCSD(T)": -19.8, "ωB97M-V in C-PCM": -19.3}}, {"celsius": 160, "barrier_by_ωB97M-V_kJ_per_mol": 213.6, "log10_of_the_rate_per_second_in_pure_water": {"ωB97M-V": -12.8, "PBE0-D3(BJ)": -12.6, "r²SCAN-D4": -12.8, "LC-ωPBE-D3(BJ)": -14.2, "CCSD(T)": -15.0, "ωB97M-V in C-PCM": -14.6}}], "another_path": {"mechanism": "direct: no adduct of the new group was found to lie on the path", "points": ["the reactants' complex", {"point": "saddle 3", "what": "Between the two ends of its descents, Ge1–O4 forms, Ge1–Si2 breaks, H13 moves from O4 to O5 and H18 moves from O5 to O3.", "unstable_mode_per_cm": "39i", "that_mode_mostly_changes": ["Ge1–Si2"], "free_energy_at_25_C_kJ_per_mol": {"ωB97M-V": 196.6, "PBE0-D3(BJ)": 191.2, "r²SCAN-D4": 188.9, "LC-ωPBE-D3(BJ)": 204.6, "CCSD(T)": 215.4, "ωB97M-V in C-PCM": 212.7}, "energy_without_thermal_terms_by_ωB97M-V_kJ_per_mol": 164.3, "centre": "Ge1", "centre's_charge": 0.79, "centre's_neighbours": [{"atoms": "Ge1–Si2", "group": "SiH₃, which leaves", "length_ang": 3.676, "bond_order": 0.07, "charge": -0.28}, {"atoms": "Ge1–O4", "group": "OH", "length_ang": 1.856, "bond_order": 0.68, "charge": -0.85, "hydrogen_bonds_accepted": 1, "angle_from_the_leaving_atom": 173}, {"atoms": "Ge1–H7", "group": "H", "length_ang": 1.526, "bond_order": 0.95, "charge": -0.1, "angle_from_the_leaving_atom": 76}, {"atoms": "Ge1–H8", "group": "H", "length_ang": 1.532, "bond_order": 0.93, "charge": -0.11, "angle_from_the_leaving_atom": 71}, {"atoms": "Ge1–H9", "group": "H", "length_ang": 1.535, "bond_order": 0.94, "charge": -0.09, "angle_from_the_leaving_atom": 80}], "other_changing_bonds": [{"atoms": "O3–H18", "length_ang": 1.051, "bond_order": 0.61}, {"atoms": "O5–H18", "length_ang": 1.47, "bond_order": 0.23}]}, {"point": "intermediate 2", "what": "an intermediate with the bond broken and a new group on the centre", "molecules": "GeH₄O + SiH₃⁻ + H₃O⁺ + 2 H₂O", "free_energy_at_25_C_kJ_per_mol": {"ωB97M-V": 181.0, "PBE0-D3(BJ)": 172.0, "r²SCAN-D4": 170.4, "LC-ωPBE-D3(BJ)": 189.4, "CCSD(T)": 194.2, "ωB97M-V in C-PCM": 198.6}, "energy_without_thermal_terms_by_ωB97M-V_kJ_per_mol": 150.3, "centre": "Ge1", "centre's_charge": 0.81, "centre's_neighbours": [{"atoms": "Ge1–Si2", "group": "SiH₃, which leaves", "length_ang": 4.307, "bond_order": 0, "charge": -0.28}, {"atoms": "Ge1–O3", "group": "OH", "length_ang": 1.843, "bond_order": 0.7, "charge": -0.81, "hydrogen_bonds_accepted": 1, "angle_from_the_leaving_atom": 48}, {"atoms": "Ge1–H7", "group": "H", "length_ang": 1.532, "bond_order": 0.96, "charge": -0.09, "angle_from_the_leaving_atom": 147}, {"atoms": "Ge1–H8", "group": "H", "length_ang": 1.534, "bond_order": 0.95, "charge": -0.09, "angle_from_the_leaving_atom": 70}, {"atoms": "Ge1–H9", "group": "H", "length_ang": 1.537, "bond_order": 0.93, "charge": -0.11, "angle_from_the_leaving_atom": 94}]}, {"point": "saddle 4", "what": "Between the two ends of its descents, H15 moves from O5 to O4 and H16 moves from O4 to Si2.", "unstable_mode_per_cm": "594i", "that_mode_mostly_changes": ["O4–H15", "O5–H15"], "free_energy_at_25_C_kJ_per_mol": {"ωB97M-V": 173.0, "PBE0-D3(BJ)": 164.6, "r²SCAN-D4": 162.7, "LC-ωPBE-D3(BJ)": 181.4, "CCSD(T)": 186.9, "ωB97M-V in C-PCM": 189.0}, "energy_without_thermal_terms_by_ωB97M-V_kJ_per_mol": 152.1, "note": "By ωB97M-V, with the thermal terms, it lies under a neighbouring minimum, and so is no barrier from that side.", "centre": "Ge1", "centre's_charge": 0.81, "centre's_neighbours": [{"atoms": "Ge1–Si2", "group": "SiH₃, which leaves", "length_ang": 4.337, "bond_order": 0, "charge": -0.22}, {"atoms": "Ge1–O4", "group": "OH", "length_ang": 1.853, "bond_order": 0.68, "charge": -0.78, "hydrogen_bonds_accepted": 1, "angle_from_the_leaving_atom": 42}, {"atoms": "Ge1–H7", "group": "H", "length_ang": 1.536, "bond_order": 0.94, "charge": -0.11, "angle_from_the_leaving_atom": 89}, {"atoms": "Ge1–H8", "group": "H", "length_ang": 1.532, "bond_order": 0.96, "charge": -0.09, "angle_from_the_leaving_atom": 78}, {"atoms": "Ge1–H9", "group": "H", "length_ang": 1.531, "bond_order": 0.96, "charge": -0.09, "angle_from_the_leaving_atom": 145}], "other_changing_bonds": [{"atoms": "O4–H15", "length_ang": 1.246, "bond_order": 0.39}, {"atoms": "O4–H16", "length_ang": 1.045, "bond_order": 0.63}, {"atoms": "O5–H15", "length_ang": 1.176, "bond_order": 0.45}], "other_imaginary_modes_counted_as_real_per_cm": ["13i"]}, "the products' complex"], "barrier_at_25_C_kJ_per_mol": {"ωB97M-V": 196.6, "PBE0-D3(BJ)": 191.2, "r²SCAN-D4": 188.9, "LC-ωPBE-D3(BJ)": 204.6, "CCSD(T)": 215.4, "ωB97M-V in C-PCM": 212.7}}, "net_reaction": {"about": "That bond's reaction with the neutral reagent, between separate molecules in the continuum with no explicit water, each at 1 mol/L but for water, which is pure. Against eight measured equilibria, ωB97M-V's net reactions are 28 kJ/mol (109%) too favourable for the four in which HF replaces a borate's OH, and 6 (47%) off on average for the rest.", "smiles": "O + [SiH3][GeH3] >> [OH][GeH3] + [SiH4]", "free_energy_at_25_C_kJ_per_mol": {"ωB97M-V": -11.3, "PBE0-D3(BJ)": 3.7, "r²SCAN-D4": -5.9, "LC-ωPBE-D3(BJ)": -3.1, "CCSD(T)": -4.5, "ωB97M-V in C-PCM": -10.2}, "energy_without_thermal_terms_by_ωB97M-V_kJ_per_mol": 4.8}, "other_saddles_or_held_points": {"about": "These are the structures' own B3LYP-D4 energies, with no thermal terms, above the reactants' complex. None is on the paths above.", "list": [{"between": ["the reactants' complex", "the products' complex"], "is_a_saddle": true, "energy_kJ_per_mol": 196.1, "changing_bonds_ang": ["Ge–Si 2.97", "Ge–O 1.99", "Si–H 2.65"]}]}, "starts_in_the_search": 7989, "series": ["Ge–SiH₃, with H or SiH₃ on the centre, in which what changes is the number of SiH₃ groups on the centre", "Ge–SiH₃, with H or OH on the centre, in which what changes is the number of OH groups on the centre", "Ge–SiH₃, with H or F on the centre, in which what changes is the number of F groups on the centre", "MH₃–M′H₃, in which what changes is the elements M and M′", "GeH₃–SiH₃ with each etchant"], "structures_ang": {"the separate cluster": ["Si -0.064 -1.006 -0.659", "Ge 0.063 0.990 0.649", "H -1.444 -1.201 -1.174", "H 0.865 -0.924 -1.816", "H 0.305 -2.189 0.162", "H -0.323 2.220 -0.197", "H 1.495 1.201 1.182", "H -0.896 0.911 1.854"], "the reactants' complex": ["Ge -1.849 -1.716 -1.154", "Si -1.765 0.674 -1.163", "O 2.500 1.408 -0.248", "O 1.844 -1.265 -0.130", "O 0.737 1.947 1.798", "O 0.208 -0.735 2.019", "H -3.140 -2.218 -1.833", "H -1.820 -2.271 0.285", "H -0.643 -2.302 -1.918", "H -2.611 1.228 -0.075", "H -0.373 1.151 -0.978", "H -2.271 1.192 -2.462", "H 2.169 1.848 -1.045", "H 1.888 1.697 0.475", "H 2.102 -0.322 -0.283", "H 1.338 -1.522 -0.916", "H 0.480 1.003 1.957", "H 1.162 2.237 2.619", "H -0.698 -1.014 1.818", "H 0.741 -1.016 1.233"], "saddle 1": ["Ge -0.709 -0.998 -0.863", "Si 1.789 -2.519 0.926", "O -2.025 0.194 -1.693", "O -1.722 2.532 -0.870", "O -0.194 2.245 1.297", "O 2.119 0.837 0.989", "H -1.123 -2.309 -1.520", "H -1.035 -0.833 0.615", "H 0.534 -0.309 -1.402", "H 2.950 -3.402 0.482", "H 0.722 -3.232 0.087", "H 1.466 -3.242 2.230", "H 0.628 1.700 1.175", "H -1.240 3.079 -1.510", "H 2.536 1.064 0.143", "H -1.929 1.200 -1.375", "H -2.954 -0.073 -1.573", "H -1.122 2.447 -0.072", "H -0.703 1.783 1.980", "H 2.012 -0.163 0.953"], "intermediate 1": ["Ge -0.361 -2.449 -0.472", "Si -2.022 1.507 -0.573", "O 0.780 -1.582 0.768", "O 1.350 2.070 -0.331", "O -0.363 0.289 2.054", "O 2.662 -0.282 -0.323", "H 0.437 -3.704 -0.821", "H -1.615 -2.684 0.366", "H -0.531 -1.460 -1.624", "H -1.807 1.520 -2.082", "H -3.070 0.402 -0.531", "H -2.966 2.699 -0.486", "H 0.299 -0.860 1.336", "H 1.442 2.577 -1.154", "H 1.594 -1.102 0.337", "H 0.379 1.869 -0.268", "H -0.809 0.779 1.295", "H -1.091 -0.019 2.619", "H 2.246 0.624 -0.352", "H 3.446 -0.195 0.241"], "saddle 2": ["Ge 1.789 -0.066 -1.670", "Si -1.434 2.532 -0.932", "O -0.190 0.764 1.290", "O 0.580 -2.901 0.682", "O 1.510 -0.528 0.125", "O -1.506 -1.618 1.886", "H 0.427 -0.177 -2.360", "H 2.813 -1.099 -2.142", "H 2.321 1.362 -1.565", "H -0.462 3.218 -1.873", "H -2.308 1.824 -1.952", "H -2.336 3.707 -0.603", "H -0.669 1.448 0.505", "H 0.181 1.346 1.976", "H 0.258 -3.394 -0.089", "H -0.234 -2.563 1.139", "H 1.217 -1.489 0.271", "H 0.754 0.106 0.683", "H -1.594 -1.755 2.841", "H -1.117 -0.717 1.788"], "the products' complex": ["Ge 2.346 0.039 -1.416", "Si -1.723 1.494 -1.045", "O 0.784 0.609 2.202", "O -0.512 -2.299 -0.093", "O 1.772 -0.784 0.106", "O -1.582 -0.764 1.919", "H 1.118 0.362 -2.282", "H 3.307 -0.921 -2.138", "H 3.060 1.300 -0.913", "H -1.761 0.072 -1.461", "H -2.957 1.823 -0.289", "H -1.646 2.355 -2.252", "H -0.538 1.738 -0.191", "H 0.639 1.526 1.921", "H -0.991 -2.068 -0.904", "H -0.978 -1.799 0.624", "H 0.992 -1.373 -0.054", "H 1.207 0.168 1.418", "H -1.771 -1.244 2.739", "H -0.767 -0.234 2.109"], "saddle 3": ["Ge 0.276 -0.116 -1.528", "Si 3.066 -0.672 0.799", "O -1.899 -0.249 1.465", "O -1.259 0.218 -2.517", "O -2.997 0.781 -0.555", "O 0.327 0.659 2.105", "H 0.416 1.211 -0.787", "H -0.050 -1.322 -0.642", "H 1.412 -0.394 -2.523", "H 3.737 -1.553 1.851", "H 4.266 0.227 0.512", "H 3.257 -1.622 -0.380", "H -2.427 0.608 -1.357", "H -0.931 0.150 1.690", "H 0.381 1.610 1.910", "H -1.519 -0.543 -3.059", "H -3.072 1.746 -0.486", "H -2.325 0.208 0.620", "H -1.786 -1.194 1.258", "H 1.128 0.246 1.625"], "intermediate 2": ["Ge 0.930 -2.143 0.606", "Si -2.174 0.475 2.041", "O -0.444 -1.272 -0.262", "O 2.809 0.572 -1.711", "O -0.872 2.261 -0.551", "O 0.224 0.435 -1.979", "H 1.344 -3.230 -0.390", "H 0.342 -2.700 1.909", "H 2.047 -1.117 0.857", "H -2.648 -0.844 2.638", "H -3.505 1.213 2.095", "H -1.555 1.063 3.301", "H -0.947 -0.667 0.362", "H 3.024 0.027 -0.936", "H -0.183 1.252 -1.510", "H 3.300 0.167 -2.445", "H -1.232 1.657 0.160", "H -1.655 2.683 -0.941", "H -0.040 -0.346 -1.328", "H 1.236 0.513 -1.918"], "saddle 4": ["Ge 0.630 2.494 0.447", "Si -2.190 -0.474 1.876", "O 2.853 -0.230 -1.331", "O -0.619 1.328 -0.270", "O 0.233 -0.362 -1.782", "O -0.790 -2.611 -0.809", "H 1.782 1.645 1.005", "H -0.119 3.272 1.534", "H 1.048 3.352 -0.750", "H -2.127 -1.962 1.511", "H -1.732 -0.631 3.319", "H -3.689 -0.418 2.133", "H 3.351 0.160 -2.066", "H 2.950 0.406 -0.602", "H -0.184 0.467 -1.060", "H -1.149 0.800 0.460", "H -0.106 -1.240 -1.432", "H 1.227 -0.357 -1.655", "H -0.131 -3.275 -0.550", "H -1.237 -2.364 0.025"]}, "run_times": ["search by a learned potential (OrbMol-v2) plus a model of solvation, 2 runs (12 to 20 atoms): 287 to 1,321 s each on 16 vCPUs (AMD EPYC).", "convergence of saddles, with the descents to their ends, by B3LYP-D4 in C-PCM water, in PySCF, 5 runs (20 atoms): 305 to 836 s each on 8 vCPUs (AMD EPYC).", "relaxation of the lowest candidates by B3LYP-D4 in C-PCM water, in PySCF, 4 runs (20 atoms): 212 to 366 s each on 8 vCPUs (AMD EPYC).", "vibrations by B3LYP-D4 in C-PCM water, in PySCF, 8 runs (20 atoms): 239 to 433 s each on 16 vCPUs (AMD EPYC, Intel Xeon).", "search by a learned potential (OrbMol-v2) plus a model of solvation, 4 runs (3 to 8 atoms): 10 to 20 s each on 4 vCPUs (AMD EPYC).", "relaxation of the lowest candidates by B3LYP-D4 in C-PCM water, in PySCF, 5 runs (3 to 12 atoms): 14 to 133 s each on 4 vCPUs (AMD EPYC).", "vibrations by B3LYP-D4 in C-PCM water, in PySCF, 5 runs (3 to 12 atoms): 7 to 235 s each on 4 vCPUs (AMD EPYC, Intel Xeon).", "def2-TZVPD single points in PySCF, in four functionals in SMD water, and in ωB97M-V also in C-PCM and a vacuum, 13 runs (3 to 20 atoms): 18 to 496 s each on 4 vCPUs (AMD EPYC, Intel Xeon)."]}